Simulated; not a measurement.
{"formula": "Ba2Ag2TeSeF2", "space_group": "P4mm", "property": "Raman spectrum", "method": {"name": "harmonic modes at Γ, from force constants, Born charges and Raman tensors by perturbation theory in r²SCAN, with Placzek's formula for a powder's areas at 532 nm and 300 K, off resonance", "program": "The DFT code, with our own scripts for the modes, their symmetries and their areas", "known_error": "In our tests on 40 insulators, half of 110 measured Raman lines were met within 1.4%, and nine in ten within 7%; the line of largest area was the one that is measured strongest in 8 of 10 crystals (whose spectra we took from memory), and no efficiency was set against a measured one."}, "notes": ["Strongest means of largest area. Widths aren't calculated, and a narrow line may stand taller.", "Only a few kinds of bond are examined in naming a mode's motion, so it may also stretch others.", "Stability away from Γ wasn't calculated.", "The values leave out spin–orbit coupling.", "The remaining notes are on the crystal's structure and ground state.", "r²SCAN puts Cu's and Ag's filled d levels too high, so such a compound's gap is typically 0.6 to 1.1 eV too narrow, and can close.", "With spin–orbit coupling a gap in r²SCAN is usually too narrow, so it needn't be nearer the real one than the gap without."], "caution": "Some of these results are doubtful; see the notes after them.", "values": {"lines_allowed_by_symmetry": 14, "strongest_line_cm-1": 70, "strongest_line_percent_of_area": 44, "strongest_line_efficiency_1e-9_per_cm_per_sr": 550, "total_efficiency_1e-9_per_cm_per_sr": 1200, "lines": [{"frequency_cm-1": 40, "symmetry": "E", "area_percent_of_strongest": null, "kinetic_energy_and_motion": "Ag 71%"}, {"frequency_cm-1": 52, "symmetry": "E", "area_percent_of_strongest": 15, "kinetic_energy_and_motion": "Ag 55%, Ba 32%"}, {"frequency_cm-1": 70, "symmetry": "B1", "area_percent_of_strongest": 100, "kinetic_energy_and_motion": "Ag 100%"}, {"frequency_cm-1": 70, "symmetry": "A1", "area_percent_of_strongest": 1, "kinetic_energy_and_motion": "Ba 55%, Ag 25%"}, {"frequency_cm-1": 85, "symmetry": "E", "area_percent_of_strongest": 6, "kinetic_energy_and_motion": "Ba 79%, Ag 17%"}, {"frequency_cm-1": 95, "symmetry": "E", "area_percent_of_strongest": 2, "kinetic_energy_and_motion": "Se 43%, Te 28%, Ba 20%"}, {"frequency_cm-1": 110, "symmetry": "A1", "area_percent_of_strongest": 16, "kinetic_energy_and_motion": "Te 42%, Ba 34%, Ag 22%"}, {"frequency_cm-1": 116, "symmetry": "A1", "area_percent_of_strongest": 13, "kinetic_energy_and_motion": "Se 37%, Ba 35%, Ag 23%; stretches Ag–Se"}, {"frequency_cm-1": 122, "symmetry": "E", "area_percent_of_strongest": 10, "kinetic_energy_and_motion": "Se 34%, Te 33%, Ag 21%"}, {"frequency_cm-1": 144, "symmetry": "A1", "area_percent_of_strongest": 21, "kinetic_energy_and_motion": "Se 42%, Ba 31%, Te 26%"}, {"frequency_cm-1": 195, "symmetry": "E", "area_percent_of_strongest": "<1", "kinetic_energy_and_motion": "F 89%; stretches Ba–F"}, {"frequency_cm-1": 201, "symmetry": "B1", "area_percent_of_strongest": 36, "kinetic_energy_and_motion": "F 100%; stretches Ba–F"}, {"frequency_cm-1": 238, "symmetry": "E", "area_percent_of_strongest": 6, "kinetic_energy_and_motion": "F 98%; stretches Ba–F"}, {"frequency_cm-1": 255, "symmetry": "A1", "area_percent_of_strongest": "<1", "kinetic_energy_and_motion": "F 88%; stretches Ba–F"}], "optical_modes_by_where_symmetry_allows_them": {"Raman": "2B1", "Raman and infrared": "5A1 + 7E"}, "mean_electronic_permittivity": 5.37}, "structure": {"cell": {"a": 4.449, "c": 9.616}, "sites": [["Ag", "2c", 0.5, 0, 0], ["Ba", "1a", 0, 0, 0.3269], ["Ba", "1b", 0.5, 0.5, 0.6307], ["Te", "1a", 0, 0, 0.8102], ["Se", "1b", 0.5, 0.5, 0.1773], ["F", "2c", 0.5, 0, 0.4818]], "relaxed_in": "r²SCAN", "starting_structure": "a calculated one from the Open Quantum Materials Database"}, "ground_state": {"method": "r²SCAN", "program": "dft", "energy_above_hull_meV_per_atom": 4, "magnetic_order": "none"}, "notes_on_the_results": {"notes": ["Its lines under 50 cm⁻¹ aren't counted among the strongest, in the shares or in the efficiencies. They lie close to the laser's own line, and their areas go nearly as the inverse square of an unsure frequency. As calculated, and in percent of the strongest line above 50 cm⁻¹, the area is 99 at 40 cm⁻¹.", "In the vibration at 70 cm⁻¹, with the largest move of an atom taken as 0.1 Å, the first-order changes of length include −0.06 to +0.06 Å for Ag–Se (2.80 Å long) and −0.06 to +0.06 Å for Ag–Te (2.88 Å long).", "For the three strongest lines above 50 cm⁻¹, the sites with at least 15% of the kinetic energy are: Ag (100%) in the B1 line at 70 cm⁻¹; F (100%) in the B1 line at 201 cm⁻¹; Se (42%), Te (26%) and Ba1 (18%) in the A1 line at 144 cm⁻¹. An element's sites are numbered in the structure's order.", "With a least direct gap of only 1.80 eV in r²SCAN, the Raman strengths are rough, and in our test a gap of 1.2 eV gave ZnO the wrong strongest line. They grow fast as a gap narrows, so any error in the gap shows in them, and a laser of 2.33 eV that is near the real gap, or above it, gives other strengths, by resonance.", "Polar modes are given at their transverse frequencies, with only the Raman area that is scattered within about 15 cm⁻¹ of those. Their longitudinal and oblique waves scatter at other frequencies, up to 325 cm⁻¹, and are left out of the lines, the total and the shares."]}, "run_times": {"this_property": ["r²SCAN DFPT Γ-point phonons, permittivity and Born charges with their ground state (8 atoms, 72 k-points, 200-point k-mesh for the density and further k-points of its own for the field's response): 41 s on 16 vCPUs (AMD EPYC).", "r²SCAN DFPT Raman tensors and χ⁽²⁾ with their ground state (8 atoms, 75 k-points, 256-point k-mesh for the density and further k-points of its own for the field's response): 2.1 min on 16 vCPUs (Intel Xeon).", "Together these used 45 vCPU-minutes."]}}